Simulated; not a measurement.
{"material": "amorphous Ta₀.₈La₀.₂O₂.₃ on 4H-SiC", "family": "amorphous insulators on GaN and silicon carbide", "design": {"channel": "4H-SiC", "host": "Ta", "guest": "La", "share": 0.2, "nitrogen": 0}, "what": "one periodic stack of amorphous Ta₀.₈La₀.₂O₂.₃ and 4H-SiC(0001), with two interfaces", "formula": "La6Ta24C120H24O81Si120", "method": "Quenched from the melt with the learned potential PET-MAD, and partly relaxed in r²SCAN with the channel's inner planes held. The barriers use this stack's line-up, HSE06 edges for the channel, and dielectric-dependent PBE0 edges for the vibrating glass. The channel is two mirrored halves, whose backs are capped with hydrogen and face each other across a gap.", "check_against_measurements": {"summary": "Barriers for holes were compared with 18 photoemission values from three groups, mostly of simple oxides on GaN. A change of insulator within one group's values was 0.63 eV off, against 1.03 eV for predicting no change, but among the metal oxides alone it was hardly better than predicting no change. Barriers for electrons failed the same check (1.6 eV off, no better than no change), and oxynitrides, the interface's own dipole and the other properties are unchecked.", "properties": {"barrier for holes": {"bar": "missed, with an error in a change of 0.63 eV, where 0.5 was allowed and predicting no change gives 1.03", "least_change_taken_as_resolved": "0.65 eV"}}, "failed": {"barrier for electrons": "an error in a change of 1.63 eV, against a bar of 0.50 and 1.60 for predicting no change"}}, "known_limit": "Against 12 measured cases on GaN and SiC, ten of this method's conduction edges were within about 0.8 eV, as often high as low. MgO's was about 3 eV too low, and that of an oxide of Al and Ti 1.5 eV too high. So a change in the barrier for electrons between insulators was no better than predicting none.", "caveats": ["By our own rule, a cell is partly crystallised if its cations' strongest Bragg peak is over half a perfect crystal's. Glassy ones have 0.15 to 0.4 of it, and some lie between.", "The hybrid's gaps of these glasses can miss those of real films by about 2 eV either way. Silica's is 9.9 eV against a measured 8.9 (Afanas'ev and Stesmans, 2000), and MgO's barriers on GaN are 2.3 eV for holes and 0.1 for electrons, against a measured 1.2 and 2.8 (Supardan and colleagues, 2019)."], "quench_ps": 13.8, "partly_crystallised": false, "strongest_bragg_peak_of_the_cations": 0.279, "barriers_ev": {"electrons": 0.294, "holes": 2.259}, "r2scan_gap_at_one_k_point_ev": 1.999, "largest_force_left_ev_angstrom": 0.418, "structure_from_learned_potential": {"lattice_angstrom": [[9.228, 5.328, 0.0], [-9.228, 5.328, 0.0], [0.0, 0.0, 46.246]], "sites_fractional": [["Si", 0.9984, 0.5032, 0.593], ["Si", 0.1709, 0.8334, 0.5915], ["Si", 0.002, 0.0035, 0.5927], ["Si", 0.1681, 0.3329, 0.5927], ["Si", 0.3302, 0.6614, 0.5933], ["Si", 0.3332, 0.1657, 0.5924], ["Si", 0.5006, 0.5016, 0.5928], ["Si", 0.667, 0.8302, 0.5928], ["Si", 0.5033, 0.0018, 0.5913], ["Si", 0.6706, 0.3342, 0.5933], ["Si", 0.8312, 0.6646, 0.5918], ["Si", 0.8316, 0.1654, 0.5929], ["C", 0.1668, 0.6652, 0.5787], ["C", 0.336, 0.0016, 0.5782], ["C", 0.1681, 0.1678, 0.5784], ["C", 0.3331, 0.4981, 0.5787], ["C", 0.499, 0.8311, 0.5799], ["C", 0.5016, 0.3336, 0.5802], ["C", 0.6664, 0.6657, 0.5781], ["C", 0.8331, 0.9994, 0.5794], ["C", 0.6682, 0.1678, 0.5784], ["C", 0.8329, 0.4999, 0.5782], ["C", 0.001, 0.834, 0.58], ["C", 0.0005, 0.3342, 0.5804], ["Si", 0.1666, 0.6661, 0.5382], ["Si", 0.3339, 0.0006, 0.5378], ["Si", 0.1671, 0.1671, 0.5381], ["Si", 0.3332, 0.4996, 0.5382], ["Si", 0.4996, 0.8325, 0.5386], ["Si", 0.5004, 0.3335, 0.5388], ["Si", 0.6664, 0.6663, 0.538], ["Si", 0.8331, 0.9998, 0.5385], ["Si", 0.667, 0.1672, 0.538], ["Si", 0.833, 0.4998, 0.538], ["Si", 1.0, 0.8335, 0.5385], ["Si", 0.0001, 0.3336, 0.5388], ["C", 0.1667, 0.5, 0.5246], ["C", 0.3333, 0.8333, 0.5246], ["C", 0.1667, 1.0, 0.5246], ["C", 0.3333, 0.3333, 0.5246], ["C", 0.5, 0.6667, 0.5246], ["C", 0.5, 0.1667, 0.5246], ["C", 0.6667, 0.5, 0.5246], ["C", 0.8333, 0.8333, 0.5246], ["C", 0.6667, 1.0, 0.5246], ["C", 0.8333, 0.3333, 0.5246], ["C", 0.0, 0.6667, 0.5246], ["C", 0.0, 0.1667, 0.5246], ["Si", 0.1667, 0.5, 0.4837], ["Si", 0.3333, 0.8333, 0.4837], ["Si", 0.1667, 1.0, 0.4837], ["Si", 0.3333, 0.3333, 0.4837], ["Si", 0.5, 0.6667, 0.4837], ["Si", 0.5, 0.1667, 0.4837], ["Si", 0.6667, 0.5, 0.4837], ["Si", 0.8333, 0.8333, 0.4837], ["Si", 0.6667, 1.0, 0.4837], ["Si", 0.8333, 0.3333, 0.4837], ["Si", 0.0, 0.6667, 0.4837], ["Si", 0.0, 0.1667, 0.4837], ["C", 0.1667, 0.6667, 0.4701], ["C", 0.3333, 0.0, 0.4701], ["C", 0.1667, 0.1667, 0.4701], ["C", 0.3333, 0.5, 0.4701], ["C", 0.5, 0.8333, 0.4701], ["C", 0.5, 0.3333, 0.4701], ["C", 0.6667, 0.6667, 0.4701], ["C", 0.8333, 0.0, 0.4701], ["C", 0.6667, 0.1667, 0.4701], ["C", 0.8333, 0.5, 0.4701], ["C", 0.0, 0.8333, 0.4701], ["C", 0.0, 0.3333, 0.4701], ["Si", 0.1667, 0.6667, 0.4292], ["Si", 0.3333, 0.0, 0.4292], ["Si", 0.1667, 0.1667, 0.4292], ["Si", 0.3333, 0.5, 0.4292], ["Si", 0.5, 0.8333, 0.4292], ["Si", 0.5, 0.3333, 0.4292], ["Si", 0.6667, 0.6667, 0.4292], ["Si", 0.8333, 0.0, 0.4292], ["Si", 0.6667, 0.1667, 0.4292], ["Si", 0.8333, 0.5, 0.4292], ["Si", 0.0, 0.8333, 0.4292], ["Si", 0.0, 0.3333, 0.4292], ["C", 1.0, 0.5, 0.4157], ["C", 0.1667, 0.8333, 0.4157], ["C", 0.0, 0.0, 0.4157], ["C", 0.1667, 0.3333, 0.4157], ["C", 0.3333, 0.6667, 0.4157], ["C", 0.3333, 0.1667, 0.4157], ["C", 0.5, 0.5, 0.4157], ["C", 0.6667, 0.8333, 0.4157], ["C", 0.5, 1.0, 0.4157], ["C", 0.6667, 0.3333, 0.4157], ["C", 0.8333, 0.6667, 0.4157], ["C", 0.8333, 0.1667, 0.4157], ["Si", 1.0, 0.5, 0.3748], ["Si", 0.1667, 0.8333, 0.3748], ["Si", 0.0, 0.0, 0.3748], ["Si", 0.1667, 0.3333, 0.3748], ["Si", 0.3333, 0.6667, 0.3748], ["Si", 0.3333, 0.1667, 0.3748], ["Si", 0.5, 0.5, 0.3748], ["Si", 0.6667, 0.8333, 0.3748], ["Si", 0.5, 1.0, 0.3748], ["Si", 0.6667, 0.3333, 0.3748], ["Si", 0.8333, 0.6667, 0.3748], ["Si", 0.8333, 0.1667, 0.3748], ["C", 0.1667, 0.6667, 0.3612], ["C", 0.3333, 0.0, 0.3612], ["C", 0.1667, 0.1667, 0.3612], ["C", 0.3333, 0.5, 0.3612], ["C", 0.5, 0.8333, 0.3612], ["C", 0.5, 0.3333, 0.3612], ["C", 0.6667, 0.6667, 0.3612], ["C", 0.8333, 0.0, 0.3612], ["C", 0.6667, 0.1667, 0.3612], ["C", 0.8333, 0.5, 0.3612], ["C", 0.0, 0.8333, 0.3612], ["C", 0.0, 0.3333, 0.3612], ["H", 0.1667, 0.6667, 0.338], ["H", 0.3333, 0.0, 0.338], ["H", 0.1667, 0.1667, 0.338], ["H", 0.3333, 0.5, 0.338], ["H", 0.5, 0.8333, 0.338], ["H", 0.5, 0.3333, 0.338], ["H", 0.6667, 0.6667, 0.338], ["H", 0.8333, 0.0, 0.338], ["H", 0.6667, 0.1667, 0.338], ["H", 0.8333, 0.5, 0.338], ["H", 0.0, 0.8333, 0.338], ["H", 0.0, 0.3333, 0.338], ["Si", 0.9982, 0.5027, 0.0003], ["Si", 0.1645, 0.8355, 0.9997], ["Si", 0.9984, 0.0023, 0.9982], ["Si", 0.1678, 0.3349, 0.9992], ["Si", 0.3318, 0.6674, 0.0004], ["Si", 0.335, 0.1728, 1.0], ["Si", 0.5007, 0.5043, 0.0], ["Si", 0.6654, 0.8356, 0.0002], ["Si", 0.5001, 0.0053, 0.0015], ["Si", 0.6684, 0.3375, 0.0018], ["Si", 0.8335, 0.6678, 0.0011], ["Si", 0.8292, 0.168, 0.9993], ["C", 0.1657, 0.6682, 0.0134], ["C", 0.3322, 0.0039, 0.0134], ["C", 0.1661, 0.1684, 0.013], ["C", 0.3323, 0.5007, 0.0137], ["C", 0.4985, 0.8357, 0.0137], ["C", 0.5013, 0.3377, 0.0138], ["C", 0.6664, 0.6695, 0.0135], ["C", 0.832, 0.0027, 0.0128], ["C", 0.6674, 0.1702, 0.0146], ["C", 0.8337, 0.5021, 0.015], ["C", 0.9987, 0.8365, 0.0134], ["C", 0.9997, 0.3341, 0.012], ["Si", 0.1664, 0.6669, 0.0543], ["Si", 0.3328, 0.0008, 0.0543], ["Si", 0.1664, 0.1668, 0.054], ["Si", 0.3329, 0.4997, 0.0544], ["Si", 0.4998, 0.8337, 0.0545], ["Si", 0.5001, 0.3341, 0.0546], ["Si", 0.6666, 0.6671, 0.0544], ["Si", 0.8332, 0.0005, 0.054], ["Si", 0.6672, 0.1672, 0.0549], ["Si", 0.8335, 0.5004, 0.055], ["Si", 0.9998, 0.8342, 0.0541], ["Si", 0.0001, 0.3332, 0.0539], ["C", 0.1667, 0.5, 0.0679], ["C", 0.3333, 0.8333, 0.0679], ["C", 0.1667, 1.0, 0.0679], ["C", 0.3333, 0.3333, 0.0679], ["C", 0.5, 0.6667, 0.0679], ["C", 0.5, 0.1667, 0.0679], ["C", 0.6667, 0.5, 0.0679], ["C", 0.8333, 0.8333, 0.0679], ["C", 0.6667, 1.0, 0.0679], ["C", 0.8333, 0.3333, 0.0679], ["C", 0.0, 0.6667, 0.0679], ["C", 0.0, 0.1667, 0.0679], ["Si", 0.1667, 0.5, 0.1089], ["Si", 0.3333, 0.8333, 0.1089], ["Si", 0.1667, 1.0, 0.1089], ["Si", 0.3333, 0.3333, 0.1089], ["Si", 0.5, 0.6667, 0.1089], ["Si", 0.5, 0.1667, 0.1089], ["Si", 0.6667, 0.5, 0.1089], ["Si", 0.8333, 0.8333, 0.1089], ["Si", 0.6667, 1.0, 0.1089], ["Si", 0.8333, 0.3333, 0.1089], ["Si", 0.0, 0.6667, 0.1089], ["Si", 0.0, 0.1667, 0.1089], ["C", 0.1667, 0.6667, 0.1225], ["C", 0.3333, 0.0, 0.1225], ["C", 0.1667, 0.1667, 0.1225], ["C", 0.3333, 0.5, 0.1225], ["C", 0.5, 0.8333, 0.1225], ["C", 0.5, 0.3333, 0.1225], ["C", 0.6667, 0.6667, 0.1225], ["C", 0.8333, 0.0, 0.1225], ["C", 0.6667, 0.1667, 0.1225], ["C", 0.8333, 0.5, 0.1225], ["C", 0.0, 0.8333, 0.1225], ["C", 0.0, 0.3333, 0.1225], ["Si", 0.1667, 0.6667, 0.1633], ["Si", 0.3333, 0.0, 0.1633], ["Si", 0.1667, 0.1667, 0.1633], ["Si", 0.3333, 0.5, 0.1633], ["Si", 0.5, 0.8333, 0.1633], ["Si", 0.5, 0.3333, 0.1633], ["Si", 0.6667, 0.6667, 0.1633], ["Si", 0.8333, 0.0, 0.1633], ["Si", 0.6667, 0.1667, 0.1633], ["Si", 0.8333, 0.5, 0.1633], ["Si", 0.0, 0.8333, 0.1633], ["Si", 0.0, 0.3333, 0.1633], ["C", 1.0, 0.5, 0.1768], ["C", 0.1667, 0.8333, 0.1768], ["C", 0.0, 0.0, 0.1768], ["C", 0.1667, 0.3333, 0.1768], ["C", 0.3333, 0.6667, 0.1768], ["C", 0.3333, 0.1667, 0.1768], ["C", 0.5, 0.5, 0.1768], ["C", 0.6667, 0.8333, 0.1768], ["C", 0.5, 1.0, 0.1768], ["C", 0.6667, 0.3333, 0.1768], ["C", 0.8333, 0.6667, 0.1768], ["C", 0.8333, 0.1667, 0.1768], ["Si", 1.0, 0.5, 0.2178], ["Si", 0.1667, 0.8333, 0.2178], ["Si", 0.0, 0.0, 0.2178], ["Si", 0.1667, 0.3333, 0.2178], ["Si", 0.3333, 0.6667, 0.2178], ["Si", 0.3333, 0.1667, 0.2178], ["Si", 0.5, 0.5, 0.2178], ["Si", 0.6667, 0.8333, 0.2178], ["Si", 0.5, 1.0, 0.2178], ["Si", 0.6667, 0.3333, 0.2178], ["Si", 0.8333, 0.6667, 0.2178], ["Si", 0.8333, 0.1667, 0.2178], ["C", 0.1667, 0.6667, 0.2314], ["C", 0.3333, 0.0, 0.2314], ["C", 0.1667, 0.1667, 0.2314], ["C", 0.3333, 0.5, 0.2314], ["C", 0.5, 0.8333, 0.2314], ["C", 0.5, 0.3333, 0.2314], ["C", 0.6667, 0.6667, 0.2314], ["C", 0.8333, 0.0, 0.2314], ["C", 0.6667, 0.1667, 0.2314], ["C", 0.8333, 0.5, 0.2314], ["C", 0.0, 0.8333, 0.2314], ["C", 0.0, 0.3333, 0.2314], ["H", 0.1667, 0.6667, 0.2546], ["H", 0.3333, 0.0, 0.2546], ["H", 0.1667, 0.1667, 0.2546], ["H", 0.3333, 0.5, 0.2546], ["H", 0.5, 0.8333, 0.2546], ["H", 0.5, 0.3333, 0.2546], ["H", 0.6667, 0.6667, 0.2546], ["H", 0.8333, 0.0, 0.2546], ["H", 0.6667, 0.1667, 0.2546], ["H", 0.8333, 0.5, 0.2546], ["H", 0.0, 0.8333, 0.2546], ["H", 0.0, 0.3333, 0.2546], ["Ta", 0.1479, 0.747, 0.7462], ["O", 0.8155, 0.6506, 0.6271], ["O", 0.3985, 0.5285, 0.915], ["O", 0.1983, 0.8405, 0.626], ["O", 0.843, 0.2068, 0.7482], ["Ta", 0.2637, 0.3825, 0.837], ["Ta", 0.3339, 0.3378, 0.9389], ["O", 0.9817, 0.5029, 0.9652], ["O", 0.2867, 0.0105, 0.8747], ["O", 0.5053, 0.1209, 0.6747], ["O", 0.8032, 0.3116, 0.7929], ["O", 0.8824, 0.0798, 0.8693], ["Ta", 0.6622, 0.6434, 0.8241], ["O", 0.4748, 0.1227, 0.9175], ["O", 0.2944, 0.3285, 0.6751], ["O", 0.9386, 0.8798, 0.7293], ["Ta", 0.9694, 0.4055, 0.762], ["O", 0.3292, 0.4352, 0.8011], ["O", 0.0363, 0.0784, 0.687], ["O", 0.128, 0.3897, 0.7538], ["O", 0.252, 0.7043, 0.8856], ["O", 0.9744, 0.6823, 0.6795], ["O", 0.6892, 0.3362, 0.6285], ["O", 0.3417, 0.6656, 0.9652], ["O", 0.8802, 0.3589, 0.8559], ["Ta", 0.3413, 0.9591, 0.6544], ["O", 0.4877, 0.613, 0.8502], ["O", 0.8147, 0.8094, 0.6765], ["O", 0.4943, 0.1409, 0.7387], ["O", 0.9854, 0.5177, 0.6278], ["O", 0.0681, 0.9871, 0.8333], ["Ta", 0.4999, 0.7205, 0.9375], ["Ta", 0.8984, 0.489, 0.8233], ["Ta", 0.6944, 0.1696, 0.6581], ["O", 0.2124, 0.513, 0.8543], ["Ta", 0.4169, 0.2237, 0.7621], ["O", 0.6525, 0.8284, 0.9646], ["Ta", 0.5945, 0.5638, 0.8934], ["O", 0.7335, 0.0814, 0.8261], ["O", 0.0222, 0.632, 0.848], ["La", 0.2591, 0.8758, 0.9221], ["O", 0.5109, 0.0146, 0.6271], ["La", 0.3985, 0.5597, 0.7572], ["O", 0.0488, 0.3714, 0.9037], ["O", 0.0192, 0.0295, 0.6276], ["La", 0.2606, 0.9525, 0.8205], ["O", 0.5556, 0.9236, 0.8663], ["O", 0.8306, 0.6494, 0.9662], ["La", 0.51, 0.9623, 0.7164], ["La", 0.964, 0.1275, 0.9255], ["Ta", 0.43, 0.197, 0.8816], ["O", 0.5137, 0.03, 0.9664], ["Ta", 0.058, 0.5143, 0.8817], ["O", 0.633, 0.7517, 0.9041], ["Ta", 0.8518, 0.5199, 0.6567], ["O", 0.0758, 0.2427, 0.8292], ["O", 0.7675, 0.352, 0.9175], ["O", 0.6789, 0.34, 0.9657], ["O", 0.7782, 0.8309, 0.8353], ["Ta", 0.1711, 0.1587, 0.6546], ["O", 0.1777, 0.3284, 0.6288], ["Ta", 0.3033, 0.5081, 0.66], ["O", 0.3461, 0.2013, 0.9645], ["Ta", 0.7447, 0.1019, 0.7846], ["O", 0.8113, 0.1684, 0.9633], ["Ta", 0.931, 0.0357, 0.8312], ["O", 0.6676, 0.812, 0.6277], ["O", 0.3485, 0.8318, 0.6781], ["O", 0.8909, 0.0478, 0.7884], ["O", 0.4953, 0.3643, 0.9094], ["O", 0.358, 0.2938, 0.856], ["O", 0.7263, 0.102, 0.9087], ["O", 0.3146, 0.7354, 0.7453], ["O", 0.7098, 0.0542, 0.6852], ["O", 0.429, 0.1668, 0.7998], ["O", 0.5857, 0.6668, 0.7911], ["O", 0.7866, 0.5697, 0.81], ["O", 0.1634, 0.836, 0.9652], ["O", 0.7547, 0.5973, 0.9136], ["O", 0.0149, 0.6187, 0.9112], ["O", 0.1942, 0.9969, 0.6708], ["O", 0.5897, 0.9564, 0.7679], ["O", 0.2133, 0.1983, 0.9124], ["Ta", 0.7147, 0.1158, 0.867], ["O", 0.9938, 0.0121, 0.9635], ["O", 0.3212, 0.1539, 0.6281], ["Ta", 0.6492, 0.173, 0.9392], ["O", 0.9786, 0.554, 0.7394], ["O", 0.3157, 0.6362, 0.6281], ["O", 0.1797, 0.3327, 0.9628], ["O", 0.6548, 0.5206, 0.8584], ["O", 0.1712, 0.8725, 0.7178], ["La", 0.0202, 0.1236, 0.7368], ["Ta", 0.3989, 0.7344, 0.8582], ["O", 0.6826, 0.5178, 0.6714], ["O", 0.4966, 0.4184, 0.753], ["O", 0.5021, 0.5161, 0.628], ["Ta", 0.9998, 0.8694, 0.6932], ["O", 0.1812, 0.5081, 0.6849], ["O", 0.5865, 0.1985, 0.8627], ["O", 0.3477, 0.7824, 0.8255], ["O", 0.8189, 0.3492, 0.6766], ["O", 0.4902, 0.6379, 0.6785], ["O", 0.1408, 0.8294, 0.7801], ["Ta", 0.6522, 0.667, 0.6559], ["O", 0.0481, 0.5257, 0.7963], ["Ta", 0.8563, 0.5282, 0.9386], ["O", 0.2214, 0.1468, 0.7558], ["O", 0.492, 0.5061, 0.9645], ["O", 0.8156, 0.1597, 0.628], ["O", 0.4616, 0.8506, 0.9218]]}, "structure_after_r2scan": {"lattice_angstrom": [[9.228, 5.328, 0.0], [-9.228, 5.328, 0.0], [0.0, 0.0, 46.246]], "sites_fractional": [["Si", 0.9989, 0.5038, 0.5928], ["Si", 0.1713, 0.8334, 0.5915], ["Si", 0.0024, 0.0034, 0.5925], ["Si", 0.1684, 0.3333, 0.5923], ["Si", 0.3303, 0.6613, 0.5931], ["Si", 0.334, 0.1653, 0.5921], ["Si", 0.5006, 0.5018, 0.5929], ["Si", 0.6682, 0.8305, 0.5929], ["Si", 0.5039, 0.0015, 0.5914], ["Si", 0.6709, 0.3337, 0.5934], ["Si", 0.8312, 0.6647, 0.5917], ["Si", 0.8318, 0.1649, 0.593], ["C", 0.1673, 0.6656, 0.5787], ["C", 0.3365, 0.0013, 0.5783], ["C", 0.1689, 0.1679, 0.5785], ["C", 0.3334, 0.4984, 0.5787], ["C", 0.4997, 0.831, 0.5802], ["C", 0.502, 0.3337, 0.5805], ["C", 0.6667, 0.6658, 0.5782], ["C", 0.8337, 0.9996, 0.5795], ["C", 0.6685, 0.1675, 0.5785], ["C", 0.8328, 0.4999, 0.5783], ["C", 0.0014, 0.8338, 0.5801], ["C", 0.0003, 0.3342, 0.5806], ["Si", 0.1667, 0.6661, 0.5381], ["Si", 0.3341, 0.0005, 0.5378], ["Si", 0.1672, 0.1671, 0.538], ["Si", 0.3333, 0.4996, 0.5382], ["Si", 0.4997, 0.8325, 0.5386], ["Si", 0.5006, 0.3335, 0.5388], ["Si", 0.6664, 0.6663, 0.538], ["Si", 0.8332, 0.9998, 0.5385], ["Si", 0.667, 0.1671, 0.5381], ["Si", 0.8329, 0.4997, 0.538], ["Si", 0.0, 0.8333, 0.5385], ["Si", 1.0, 0.3336, 0.5388], ["C", 0.1667, 0.5, 0.5246], ["C", 0.3333, 0.8333, 0.5246], ["C", 0.1667, 1.0, 0.5246], ["C", 0.3333, 0.3333, 0.5246], ["C", 0.5, 0.6667, 0.5246], ["C", 0.5, 0.1667, 0.5246], ["C", 0.6667, 0.5, 0.5246], ["C", 0.8333, 0.8333, 0.5246], ["C", 0.6667, 1.0, 0.5246], ["C", 0.8333, 0.3333, 0.5246], ["C", 0.0, 0.6667, 0.5246], ["C", 0.0, 0.1667, 0.5246], ["Si", 0.1667, 0.5, 0.4837], ["Si", 0.3333, 0.8333, 0.4837], ["Si", 0.1667, 1.0, 0.4837], ["Si", 0.3333, 0.3333, 0.4837], ["Si", 0.5, 0.6667, 0.4837], ["Si", 0.5, 0.1667, 0.4837], ["Si", 0.6667, 0.5, 0.4837], ["Si", 0.8333, 0.8333, 0.4837], ["Si", 0.6667, 1.0, 0.4837], ["Si", 0.8333, 0.3333, 0.4837], ["Si", 0.0, 0.6667, 0.4837], ["Si", 0.0, 0.1667, 0.4837], ["C", 0.1667, 0.6667, 0.4701], ["C", 0.3333, 0.0, 0.4701], ["C", 0.1667, 0.1667, 0.4701], ["C", 0.3333, 0.5, 0.4701], ["C", 0.5, 0.8333, 0.4701], ["C", 0.5, 0.3333, 0.4701], ["C", 0.6667, 0.6667, 0.4701], ["C", 0.8333, 0.0, 0.4701], ["C", 0.6667, 0.1667, 0.4701], ["C", 0.8333, 0.5, 0.4701], ["C", 0.0, 0.8333, 0.4701], ["C", 0.0, 0.3333, 0.4701], ["Si", 0.1667, 0.6667, 0.4292], ["Si", 0.3333, 0.0, 0.4292], ["Si", 0.1667, 0.1667, 0.4292], ["Si", 0.3333, 0.5, 0.4292], ["Si", 0.5, 0.8333, 0.4292], ["Si", 0.5, 0.3333, 0.4292], ["Si", 0.6667, 0.6667, 0.4292], ["Si", 0.8333, 0.0, 0.4292], ["Si", 0.6667, 0.1667, 0.4292], ["Si", 0.8333, 0.5, 0.4292], ["Si", 0.0, 0.8333, 0.4292], ["Si", 0.0, 0.3333, 0.4292], ["C", 1.0, 0.5, 0.4157], ["C", 0.1667, 0.8333, 0.4157], ["C", 0.0, 0.0, 0.4157], ["C", 0.1667, 0.3333, 0.4157], ["C", 0.3333, 0.6667, 0.4157], ["C", 0.3333, 0.1667, 0.4157], ["C", 0.5, 0.5, 0.4157], ["C", 0.6667, 0.8333, 0.4157], ["C", 0.5, 1.0, 0.4157], ["C", 0.6667, 0.3333, 0.4157], ["C", 0.8333, 0.6667, 0.4157], ["C", 0.8333, 0.1667, 0.4157], ["Si", 1.0, 0.5, 0.3748], ["Si", 0.1667, 0.8333, 0.3748], ["Si", 0.0, 0.0, 0.3748], ["Si", 0.1667, 0.3333, 0.3748], ["Si", 0.3333, 0.6667, 0.3748], ["Si", 0.3333, 0.1667, 0.3748], ["Si", 0.5, 0.5, 0.3748], ["Si", 0.6667, 0.8333, 0.3748], ["Si", 0.5, 1.0, 0.3748], ["Si", 0.6667, 0.3333, 0.3748], ["Si", 0.8333, 0.6667, 0.3748], ["Si", 0.8333, 0.1667, 0.3748], ["C", 0.1667, 0.6667, 0.3612], ["C", 0.3333, 0.0, 0.3612], ["C", 0.1667, 0.1667, 0.3612], ["C", 0.3333, 0.5, 0.3612], ["C", 0.5, 0.8333, 0.3612], ["C", 0.5, 0.3333, 0.3612], ["C", 0.6667, 0.6667, 0.3612], ["C", 0.8333, 0.0, 0.3612], ["C", 0.6667, 0.1667, 0.3612], ["C", 0.8333, 0.5, 0.3612], ["C", 0.0, 0.8333, 0.3612], ["C", 0.0, 0.3333, 0.3612], ["H", 0.1667, 0.6667, 0.338], ["H", 0.3333, 0.0, 0.338], ["H", 0.1667, 0.1667, 0.338], ["H", 0.3333, 0.5, 0.338], ["H", 0.5, 0.8333, 0.338], ["H", 0.5, 0.3333, 0.338], ["H", 0.6667, 0.6667, 0.338], ["H", 0.8333, 0.0, 0.338], ["H", 0.6667, 0.1667, 0.338], ["H", 0.8333, 0.5, 0.338], ["H", 0.0, 0.8333, 0.338], ["H", 0.0, 0.3333, 0.338], ["Si", 0.9983, 0.4989, 0.0007], ["Si", 0.1641, 0.8328, 0.9996], ["Si", 0.9982, 0.9985, 0.9989], ["Si", 0.1683, 0.3314, 0.9992], ["Si", 0.3324, 0.6669, 0.9999], ["Si", 0.3355, 0.1686, 0.0004], ["Si", 0.5002, 0.5025, 0.0001], ["Si", 0.665, 0.8328, 0.0], ["Si", 0.4994, 0.0002, 0.001], ["Si", 0.6679, 0.3339, 0.0016], ["Si", 0.833, 0.664, 0.0006], ["Si", 0.8297, 0.1647, 0.9998], ["C", 0.166, 0.6661, 0.0132], ["C", 0.3327, 0.0005, 0.0132], ["C", 0.1667, 0.1654, 0.0131], ["C", 0.332, 0.4994, 0.0133], ["C", 0.499, 0.8333, 0.0137], ["C", 0.5016, 0.336, 0.0135], ["C", 0.6668, 0.6671, 0.0133], ["C", 0.8315, 0.9996, 0.013], ["C", 0.6662, 0.1666, 0.0143], ["C", 0.8331, 0.4989, 0.0149], ["C", 0.9981, 0.8327, 0.0133], ["C", 0.0003, 0.3309, 0.0122], ["Si", 0.1666, 0.6666, 0.0542], ["Si", 0.3329, 0.0, 0.0543], ["Si", 0.1665, 0.1662, 0.0541], ["Si", 0.3327, 0.4996, 0.0542], ["Si", 0.4997, 0.8333, 0.0544], ["Si", 0.5004, 0.3341, 0.0545], ["Si", 0.6667, 0.6667, 0.0543], ["Si", 0.8328, 0.9997, 0.0541], ["Si", 0.6668, 0.1666, 0.0548], ["Si", 0.8333, 0.4999, 0.055], ["Si", 0.9995, 0.8333, 0.0541], ["Si", 0.0002, 0.3325, 0.054], ["C", 0.1667, 0.5, 0.0679], ["C", 0.3333, 0.8333, 0.0679], ["C", 0.1667, 1.0, 0.0679], ["C", 0.3333, 0.3333, 0.0679], ["C", 0.5, 0.6667, 0.0679], ["C", 0.5, 0.1667, 0.0679], ["C", 0.6667, 0.5, 0.0679], ["C", 0.8333, 0.8333, 0.0679], ["C", 0.6667, 1.0, 0.0679], ["C", 0.8333, 0.3333, 0.0679], ["C", 0.0, 0.6667, 0.0679], ["C", 0.0, 0.1667, 0.0679], ["Si", 0.1667, 0.5, 0.1089], ["Si", 0.3333, 0.8333, 0.1089], ["Si", 0.1667, 1.0, 0.1089], ["Si", 0.3333, 0.3333, 0.1089], ["Si", 0.5, 0.6667, 0.1089], ["Si", 0.5, 0.1667, 0.1089], ["Si", 0.6667, 0.5, 0.1089], ["Si", 0.8333, 0.8333, 0.1089], ["Si", 0.6667, 1.0, 0.1089], ["Si", 0.8333, 0.3333, 0.1089], ["Si", 0.0, 0.6667, 0.1089], ["Si", 0.0, 0.1667, 0.1089], ["C", 0.1667, 0.6667, 0.1225], ["C", 0.3333, 0.0, 0.1225], ["C", 0.1667, 0.1667, 0.1225], ["C", 0.3333, 0.5, 0.1225], ["C", 0.5, 0.8333, 0.1225], ["C", 0.5, 0.3333, 0.1225], ["C", 0.6667, 0.6667, 0.1225], ["C", 0.8333, 0.0, 0.1225], ["C", 0.6667, 0.1667, 0.1225], ["C", 0.8333, 0.5, 0.1225], ["C", 0.0, 0.8333, 0.1225], ["C", 0.0, 0.3333, 0.1225], ["Si", 0.1667, 0.6667, 0.1633], ["Si", 0.3333, 0.0, 0.1633], ["Si", 0.1667, 0.1667, 0.1633], ["Si", 0.3333, 0.5, 0.1633], ["Si", 0.5, 0.8333, 0.1633], ["Si", 0.5, 0.3333, 0.1633], ["Si", 0.6667, 0.6667, 0.1633], ["Si", 0.8333, 0.0, 0.1633], ["Si", 0.6667, 0.1667, 0.1633], ["Si", 0.8333, 0.5, 0.1633], ["Si", 0.0, 0.8333, 0.1633], ["Si", 0.0, 0.3333, 0.1633], ["C", 1.0, 0.5, 0.1768], ["C", 0.1667, 0.8333, 0.1768], ["C", 0.0, 0.0, 0.1768], ["C", 0.1667, 0.3333, 0.1768], ["C", 0.3333, 0.6667, 0.1768], ["C", 0.3333, 0.1667, 0.1768], ["C", 0.5, 0.5, 0.1768], ["C", 0.6667, 0.8333, 0.1768], ["C", 0.5, 1.0, 0.1768], ["C", 0.6667, 0.3333, 0.1768], ["C", 0.8333, 0.6667, 0.1768], ["C", 0.8333, 0.1667, 0.1768], ["Si", 1.0, 0.5, 0.2178], ["Si", 0.1667, 0.8333, 0.2178], ["Si", 0.0, 0.0, 0.2178], ["Si", 0.1667, 0.3333, 0.2178], ["Si", 0.3333, 0.6667, 0.2178], ["Si", 0.3333, 0.1667, 0.2178], ["Si", 0.5, 0.5, 0.2178], ["Si", 0.6667, 0.8333, 0.2178], ["Si", 0.5, 1.0, 0.2178], ["Si", 0.6667, 0.3333, 0.2178], ["Si", 0.8333, 0.6667, 0.2178], ["Si", 0.8333, 0.1667, 0.2178], ["C", 0.1667, 0.6667, 0.2314], ["C", 0.3333, 0.0, 0.2314], ["C", 0.1667, 0.1667, 0.2314], ["C", 0.3333, 0.5, 0.2314], ["C", 0.5, 0.8333, 0.2314], ["C", 0.5, 0.3333, 0.2314], ["C", 0.6667, 0.6667, 0.2314], ["C", 0.8333, 0.0, 0.2314], ["C", 0.6667, 0.1667, 0.2314], ["C", 0.8333, 0.5, 0.2314], ["C", 0.0, 0.8333, 0.2314], ["C", 0.0, 0.3333, 0.2314], ["H", 0.1667, 0.6667, 0.2546], ["H", 0.3333, 0.0, 0.2546], ["H", 0.1667, 0.1667, 0.2546], ["H", 0.3333, 0.5, 0.2546], ["H", 0.5, 0.8333, 0.2546], ["H", 0.5, 0.3333, 0.2546], ["H", 0.6667, 0.6667, 0.2546], ["H", 0.8333, 0.0, 0.2546], ["H", 0.6667, 0.1667, 0.2546], ["H", 0.8333, 0.5, 0.2546], ["H", 0.0, 0.8333, 0.2546], ["H", 0.0, 0.3333, 0.2546], ["Ta", 0.1604, 0.7151, 0.7399], ["O", 0.8144, 0.6509, 0.6272], ["O", 0.3979, 0.5011, 0.9143], ["O", 0.1988, 0.8421, 0.6263], ["O", 0.8399, 0.2288, 0.7537], ["Ta", 0.2507, 0.3488, 0.8389], ["Ta", 0.3283, 0.3173, 0.9384], ["O", 0.9808, 0.4919, 0.9657], ["O", 0.2796, 0.9833, 0.8742], ["O", 0.5096, 0.122, 0.675], ["O", 0.7687, 0.2961, 0.8006], ["O", 0.877, 0.0517, 0.8671], ["Ta", 0.6024, 0.6102, 0.8158], ["O", 0.4763, 0.0952, 0.9157], ["O", 0.2988, 0.33, 0.6744], ["O", 0.9535, 0.912, 0.7299], ["Ta", 0.9486, 0.4235, 0.7734], ["O", 0.3797, 0.4503, 0.8089], ["O", 0.0345, 0.0821, 0.6851], ["O", 0.1199, 0.4255, 0.7705], ["O", 0.2176, 0.6835, 0.8797], ["O", 0.9748, 0.6863, 0.6792], ["O", 0.6905, 0.3344, 0.6288], ["O", 0.3453, 0.6718, 0.9644], ["O", 0.8613, 0.3241, 0.859], ["Ta", 0.3424, 0.962, 0.6541], ["O", 0.4898, 0.5949, 0.8567], ["O", 0.814, 0.8067, 0.6786], ["O", 0.4285, 0.1042, 0.7371], ["O", 0.9873, 0.5208, 0.6277], ["O", 0.0217, 0.9205, 0.8286], ["Ta", 0.5014, 0.687, 0.9383], ["Ta", 0.8094, 0.4568, 0.8336], ["Ta", 0.6991, 0.1744, 0.6583], ["O", 0.1929, 0.4681, 0.8576], ["Ta", 0.3676, 0.1903, 0.7631], ["O", 0.649, 0.8206, 0.9643], ["Ta", 0.5905, 0.5344, 0.8915], ["O", 0.7249, 0.0574, 0.8266], ["O", 0.9485, 0.5886, 0.8577], ["La", 0.2597, 0.8421, 0.9232], ["O", 0.5121, 0.0145, 0.6274], ["La", 0.3728, 0.5096, 0.7549], ["O", 0.0358, 0.3493, 0.9061], ["O", 0.0211, 0.0291, 0.6274], ["La", 0.2135, 0.873, 0.8222], ["O", 0.5573, 0.9122, 0.8683], ["O", 0.8271, 0.6411, 0.9654], ["La", 0.5096, 0.9634, 0.7163], ["La", 0.9581, 0.1078, 0.9261], ["Ta", 0.4286, 0.1668, 0.8807], ["O", 0.5111, 0.0137, 0.9654], ["Ta", 0.0384, 0.4851, 0.8824], ["O", 0.6413, 0.7215, 0.9076], ["Ta", 0.8551, 0.524, 0.6565], ["O", 0.0801, 0.2012, 0.8254], ["O", 0.7687, 0.3366, 0.9174], ["O", 0.6775, 0.3319, 0.9653], ["O", 0.7322, 0.7984, 0.8299], ["Ta", 0.1745, 0.1613, 0.6535], ["O", 0.1794, 0.3291, 0.6287], ["Ta", 0.3045, 0.5087, 0.6595], ["O", 0.3513, 0.1928, 0.9649], ["Ta", 0.7328, 0.1002, 0.7863], ["O", 0.8114, 0.1606, 0.9637], ["Ta", 0.9013, 0.9918, 0.8275], ["O", 0.6717, 0.8141, 0.628], ["O", 0.3468, 0.8336, 0.6782], ["O", 0.8716, 0.0323, 0.7861], ["O", 0.4935, 0.3382, 0.9092], ["O", 0.3446, 0.2714, 0.86], ["O", 0.7245, 0.0826, 0.9098], ["O", 0.3308, 0.7072, 0.7358], ["O", 0.7225, 0.0689, 0.6878], ["O", 0.3353, 0.1005, 0.7993], ["O", 0.574, 0.6733, 0.7816], ["O", 0.7317, 0.5456, 0.8061], ["O", 0.1627, 0.8335, 0.9649], ["O", 0.7584, 0.5723, 0.91], ["O", 0.0193, 0.5997, 0.9143], ["O", 0.1981, 0.0015, 0.6722], ["O", 0.5732, 0.9733, 0.7678], ["O", 0.202, 0.179, 0.9136], ["Ta", 0.7205, 0.0991, 0.8674], ["O", 0.9919, 0.003, 0.9642], ["O", 0.3227, 0.1508, 0.6282], ["Ta", 0.6532, 0.1618, 0.9393], ["O", 0.9678, 0.5453, 0.7427], ["O", 0.3143, 0.6362, 0.6282], ["O", 0.183, 0.3251, 0.9629], ["O", 0.6535, 0.4777, 0.8565], ["O", 0.1558, 0.8525, 0.7177], ["La", 0.9898, 0.1389, 0.7313], ["Ta", 0.4009, 0.7178, 0.8652], ["O", 0.6831, 0.5173, 0.6714], ["O", 0.5005, 0.3835, 0.7631], ["O", 0.5012, 0.5173, 0.6282], ["Ta", 0.0046, 0.8773, 0.6941], ["O", 0.1795, 0.5, 0.6853], ["O", 0.5819, 0.1781, 0.8594], ["O", 0.3612, 0.7555, 0.8297], ["O", 0.8252, 0.3537, 0.6765], ["O", 0.4908, 0.6373, 0.678], ["O", 0.1827, 0.7929, 0.7753], ["Ta", 0.6554, 0.6684, 0.6558], ["O", 0.979, 0.5404, 0.8064], ["Ta", 0.8531, 0.515, 0.9392], ["O", 0.2187, 0.2267, 0.7495], ["O", 0.4904, 0.5077, 0.964], ["O", 0.8165, 0.1589, 0.6284], ["O", 0.4291, 0.7713, 0.9124]]}, "definitions": "The barrier for holes is the channel's valence edge less the insulator's, and that for electrons is the insulator's conduction edge less the channel's. By our own rule, the glass's valence edge passes over one filled level for every 20 anions, which in oxides usually puts it 0.2 to 0.7 eV under the highest, and with nitrogen can put it further. Its conduction edge passes over up to as many empty levels that are spread over fewer than ten atoms.", "run_times": ["r²SCAN and HSE06 on the channel's crystal (8 atoms): 8 s on 16 vCPUs (Intel Xeon).", "melt, quench and vibrations of the glass with PET-MAD, 6 runs (99 atoms): 1,501 to 2,446 s each on 4 vCPUs (AMD EPYC).", "r²SCAN relaxation of the glass in the DFT code, 6 runs (99 atoms): 170 to 598 s each on 16 vCPUs (AMD EPYC, Intel Xeon).", "levels of the glass in the DFT code, once with HSE06 and twice with dielectric-dependent PBE0, 6 runs (99 atoms): 294 to 474 s each on 16 vCPUs (AMD EPYC, Intel Xeon).", "melt and quench of the insulator on the channel with PET-MAD, 10 runs (279 atoms): 674 to 2,924 s each on 16 vCPUs (AMD EPYC, Intel Xeon).", "r²SCAN relaxation of the stack in the DFT code, 10 runs (375 atoms): 217 to 398 s each on 16 vCPUs (AMD EPYC, Intel Xeon)."]}